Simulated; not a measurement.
{"formula": "KTl2TbBr6", "space_group": "R3", "property": "refractive index and optical absorption", "method": {"name": "r²SCAN+rVV10 by independent particles, moved to HSE06's gap, without excitons, local fields, phonons or spin–orbit coupling", "program": "our DFT code", "known_error": "We have no test with 4f electrons held in the core, and in our tests on 54 other crystals with direct gaps over 1.2 eV, it missed the refractive index measured below the gap by 3% on average."}, "notes": ["If p, d or f levels of Tl form a band edge, spin–orbit coupling mixes them, which can brighten a weak or forbidden transition, though not one that parity forbids. The 4f electrons of Tb are held in the core, so every transition from or to them is missing, and the real crystal can absorb light below these onsets.", "The onsets share the error of HSE06's gap. In our tests on ten halides of Tl or Pb, HSE06 without spin–orbit coupling missed the measured gap by 0.3 eV on average, either way.", "In our tests on five halides of Tl or Pb, HSE06's gap with the coupling was 0.4 to 1.0 eV narrower than the measured one.", "Coordinates of k are in the reciprocal axes of the conventional cell.", "The remaining notes are on the crystal's structure and ground state.", "Tb is calculated as trivalent, with its 4f electrons held in the core, so their moment and levels are left out. Its PAW file is pslibrary's, regenerated with an added f projector that was set by agreement with VASP.", "The gap in r²SCAN+rVV10 is usually too narrow, but the 4f levels that are left out, above all Pr's and Tb's, can really lie inside a wide gap, and make the real one narrower still.", "With spin–orbit coupling a gap in r²SCAN+rVV10 is usually too narrow, so it needn't be nearer the real one than the gap without.", "The ground state's values with spin–orbit coupling are our DFT code's without it, plus the changes that VASP finds in r²SCAN, since our DFT code can't add it with our PAW files that hold 4f electrons in the core."], "caution": "Some of these results are doubtful; see the notes after them.", "values": {"refractive_index_at_long_wavelengths": 1.89, "electronic_permittivity": 3.58, "refractive_index_at_589_nm": 1.95, "refractive_index_at_589_nm_by_polarisation": {"across c": 1.96, "along c": 1.92}, "birefringence_at_long_wavelengths": 0.039, "birefringence_at_589_nm": 0.045, "abbe_number": 22, "onset_of_direct_absorption_at_1_per_μm_eV": 4.94, "onset_above_band_gap_eV": 0.05, "onset_of_direct_absorption_at_10_per_μm_eV": 5.03, "direct_absorption_at_589_nm_per_μm": 0, "efficiency_of_an_ideal_solar_cell_0.5_μm_thick_by_direct_absorption_percent": 0.0}, "structure": {"cell": {"a": 8.137, "c": 19.076}, "sites": [["K", "3a", 0, 0, 0], ["Tl", "3a", 0, 0, 0.2185], ["Tl", "3a", 0, 0, 0.733], ["Tb", "3a", 0, 0, 0.5103], ["Br", "9b", 0.022, 0.7403, 0.6018], ["Br", "9b", 0.076, 0.3505, 0.0999]], "relaxed_in": "r²SCAN+rVV10", "starting_structure": "a calculated one from the Alexandria database"}, "ground_state": {"method": "r²SCAN+rVV10", "program": "our DFT code", "energy_above_hull_meV_per_atom": 35, "magnetic_order_without_4f_moments": "none"}, "notes_on_the_results": {"notes": ["Every transition is moved up by 0.58 eV, which makes the least direct gap 4.94 eV, as in HSE06. The band gap in HSE06 is 4.89 eV, and without phonons nothing is absorbed between the two.", "The transition across r²SCAN+rVV10's least direct gap, at the zone-boundary point k = (0, 0, 1.5), is weak: its Kane energy 2|p|²/m is 0.36 eV, as a mean over polarisations (0.00 across c and 1.1 along c). The first transition at that point whose mean Kane energy is 1 eV or more lies 0.42 eV higher. But absorption is strong just above that gap, so the transition across the least direct gap doesn't describe the edge.", "The polarisations' onsets lie close together: their spread, from where one reaches 1 per μm to where all do, is 0.01 eV.", "Up to 12 eV, the mean ε₂, smoothed by 0.1 eV, has peaks of 6.9 at 6.1 eV, 3.3 at 8.3 eV and 4.1 at 9.2 eV.", "Spin–orbit coupling, which is left out, narrows the least direct gap by an estimated 0.35 eV, and may move the onsets by as much.", "The remaining notes are on the crystal's structure and ground state.", "The ground state's band edges weren't searched for again with spin–orbit coupling, so its gap with that may be too wide."]}, "run_times": {"this_property": ["Our DFT code, HSE06 single point with band energies (10 atoms, 16 k-points, bands at 4 k-points): 42 s on 16 vCPUs (AMD EPYC).", "Our DFT code, r²SCAN+rVV10 single point with independent-particle optics (10 atoms, 4×4×4 k-mesh, 111 bands, k·p interpolation between the k-points): 36 s on 4 vCPUs (AMD EPYC).", "Our DFT code, r²SCAN+rVV10 single point with independent-particle optics (10 atoms, 4×4×4 k-mesh, 1 k-point for the optics, 34 empty bands): 33 s on 4 vCPUs (AMD EPYC).", "Together these used 16 vCPU-minutes."]}}